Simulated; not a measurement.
{"property": "capture of carriers at a defect's level", "host": "3C-SiC", "formula": "SiC", "space_group": "F-43m", "defect": "Pt on a site of Si", "symbol": "Pt_Si", "level": "(+2/+1)", "series": ["Capture at the levels of Pt_Si in 3C-SiC", "Capture at the (+2/+1) level of Pt_Si in 3C-SiC, alone and with a neighbouring defect", "Capture at the (+2/+1) level of defects on a site of Si in 3C-SiC", "Capture at the (+2/+1) level of Pt on a group-IV site, in several hosts"], "method": "Every value is calculated by DFT, and not measured, in our plane-wave PAW DFT code. Each is under its method's name: the screened hybrid HSE06; DD-r²SCAN, which is r²SCAN with a share of 1/ε∞ = 0.153 of unscreened exact exchange; the middle-range hybrid HISS; or plain r²SCAN, whose gap is too narrow. The cell has 216 sites, on r²SCAN's lattice, with a shifted 2×2×2 k-mesh and smooth cutoffs centred on 390 eV (HSE06 and HISS) and 570 eV (DD-r²SCAN and r²SCAN). Each charge's start came from a search of many sites, shapes and spins in r²SCAN and HSE06. HSE06 relaxed those starts. To find two states that a downhill path joins, one charge's structure is then given the other charge and relaxed. Each method relaxed both states at those spins, and followed each along the line through the minima, with closed shells kept unpolarised. Lower electronic states were searched for at both minima's structures, and not at the other points. The points take a looser SCF tolerance than the default, which moved a test's energy by under 0.2 meV. Where the carrier leaves its orbital on the defect, the difference of the two curves is extended as a straight line. Levels have Kumagai and Oba's correction (Phys. Rev. B 89, 195205), and count from that method's own band edges. The ions beyond the cell are added, as a second vibration that a point charge displaces, to the relaxation energies, Huang–Rhys factors, light, barriers and cross-sections. Cross-sections follow Alkauskas, Yan and Van de Walle (Phys. Rev. B 90, 075202), on each method's anharmonic curves. All take HSE06's electron–phonon coupling with the bands within 26 meV of the edge, uncorrected for the cell's charge, and a point charge's Sommerfeld factor at HSE06's harmonic mean mass. That analysis is by our own code. There is no spin–orbit coupling, dispersion term, vibrational entropy or narrowing of the gap by vibrations.", "lab_check": {"result": "This kind missed most of the marks that were set before it was compared with measurements. Only its levels passed. The figures are HSE06's, mostly for Si, Ge and GaN, and no gate oxide or silicon nitride was checked.", "levels": "Passed in HSE06 and DD-r²SCAN, and missed in the other two. 55 of 57 were found, and missed by 0.13 eV on average (10% of the gap), and by up to 0.67. DD-r²SCAN's missed by 0.13, HISS's by 0.18 and r²SCAN's by 0.28. Differences within a host missed by 0.14 eV, which is 90% of their mean size, though those over 0.2 eV had the right sign in 93% of pairs. The only three in oxides (Ga₂O₃ and ZnO) were all about 0.4 eV too shallow (34 to 71% of their depth). HSE06's gaps of GaN and AlN are 8% too narrow, and the other hybrids' 5 to 16% too wide. Oxides' gaps may be further off.", "relaxation_energies": "Missed. 20 were too large by 0.17 eV on average (53% of the measured mean), as an offset and not a factor, and the other hybrids' were larger still. In GaN about 0.07 eV of that comes from how the measured ones are defined. Changes within a host were good to 28%, and those over 0.1 eV had the right sign in 96% of pairs. Ten phonon energies were 37% too low, largely as they leave out the ions beyond the cell.", "light": "Missed. All 16 energies were too low, by 0.45 eV on average (17%; DD-r²SCAN's missed by 12% and HISS's by 11%) and by up to 1.3 in ZnO, though changes over 0.2 eV within a host all had the right sign. Ten widths in GaN were within 11% on average, but their order was unreliable.", "cross_sections": "Missed badly. 30 of 44 got a value. The 16 that release under three times their relaxation energy were off by a median factor of 10, and by up to 10⁵. The other 14 were off by a median factor of about 6,000, and by up to 10¹⁰ or more, nearly all too low, as were all 7 at attractive centres.", "barriers": "Missed. The cross-sections' own had a value for only 11, which missed by 0.02 eV on average, or as much as their size. Of the 16 classical barriers on the curves, 8 were under 0.1 eV, and the rest were 0.12 to 2.3 eV. So a high barrier or a small cross-section here doesn't show that the real capture is slow."}, "known_error": "A random sample, of 69 levels of 25 defects, was repeated in HSE06 in a cell about twice as large, at one k-point. In gaps over 2 eV the levels moved by 0.3% of the gap on average, the relaxation energies by 1.5% of their mean and the barriers by 5% of theirs. In narrower gaps those were 1.3%, 7% and 27%, the last mostly in a few cases. Cross-sections typically moved under twofold, but at worst by over 10⁵ (in Ge). By the later, fuller set of those repeats, about one in nine distances between the minima, and one in seven Huang–Rhys factors, moved by 10% or more. Searching 26 crossings in all coordinates changed their barriers by about 20% of their mean, and lowered 5 by over 0.1 eV. In a small cell, VASP's HSE06 repeated 172 sums of the two relaxation energies to 0.3% of their mean in the wider gaps, and to 0.5% in the narrower. In one more it ended in another electronic state, and was 55% higher. A barrier that rests on an extended curve is rough. Searching 47 defects again, with three times the random moves, found a state that was over 0.1 eV lower at 5 of their 154 stable charges (3%), all in oxides.", "definitions": "Q is the mass-weighted distance along the straight line from the higher charge's minimum (x = 0) to the lower's (x = 1). A charge's relaxation energy is its energy at the other's structure above its own minimum. Its phonon energy is from the cell's curvature along Q about that minimum, and its Huang–Rhys factor counts the phonons in its relaxation. A barrier on the curves is the least classical energy at which the two states meet, with the carrier at its band's edge. Tunnelling or a crossing off the line can make a real activation energy far lower, and a repulsive centre's field adds to it. Marcus's is (released − λ)²/4λ, for the mean relaxation energy λ, where the two are within twofold. A capture is inverted if it releases more than the final charge's relaxation energy. Light's energies are vertical ones, between the level and that band's edge. They're given where they lie in the gap and both charges keep the carrier on the defect, and don't show that it glows. A width is at half height, for a Gaussian. It takes one vibration along the line for all those in the cell, and so is narrower than they would give wherever soft and stiff ones both take part. A cross-section is for direct capture by many phonons alone, into one final structure, and is the coefficient over √(3kT/m), with the density-of-states mass. It leaves out capture through excited or hydrogen-like states, other vibrations, Auger capture and light, so a real one can be far larger. The carrier is taken to be in its band, though many oxides trap holes by themselves. A host's atom between the sites, with an empty site beside it, has sometimes just swung aside by about 1 Å, with its bonds whole. A small v is a vacancy.", "notes_with_values_in_HSE06_unless_they_name_another_method": ["Some of these results are doubtful; see the notes after them."], "band_gap_eV": {"HSE06": 2.23, "DD-r²SCAN": 2.6, "HISS": 2.75, "r²SCAN": 1.72}, "level_above_valence_band_eV": {"HSE06": 0.69, "DD-r²SCAN": 0.83, "HISS": 0.86, "r²SCAN": 0.44}, "distance_between_the_minima_u½Å": {"HSE06": 0.75, "DD-r²SCAN": 0.74, "HISS": 0.87, "r²SCAN": 0.7}, "longest_move_of_an_atom_Å": {"HSE06": 0.06, "DD-r²SCAN": 0.06, "HISS": 0.08, "r²SCAN": 0.05}, "part_of_each_relaxation_energy_from_ions_beyond_the_cell_eV": 0.08, "states": [{"charge": 2, "net_spin_μB": 0, "structure_in_HSE06": "One Pt lies on a 4-fold site of Si, with 4 C at 1.99 Å.", "relaxation_energy_eV": {"HSE06": 0.28, "DD-r²SCAN": 0.29, "HISS": 0.3, "r²SCAN": 0.25}, "phonon_energy_meV": {"HSE06": 55, "DD-r²SCAN": 56, "HISS": 49, "r²SCAN": 54}, "Huang_Rhys_factor": {"HSE06": 4.4, "DD-r²SCAN": 4.4, "HISS": 5.2, "r²SCAN": 3.8}}, {"charge": 1, "net_spin_μB": 1, "structure_in_HSE06": "One Pt lies on a 4-fold site of Si, with 4 C at 2.02 Å.", "relaxation_energy_eV": {"HSE06": 0.3, "DD-r²SCAN": 0.28, "HISS": 0.32, "r²SCAN": 0.26}, "phonon_energy_meV": {"HSE06": 58, "DD-r²SCAN": 59, "HISS": 52, "r²SCAN": 57}, "Huang_Rhys_factor": {"HSE06": 4.4, "DD-r²SCAN": 4.0, "HISS": 5.2, "r²SCAN": 3.7}}], "electron_capture": {"reaction": "Pt_Si(+2) + e⁻ → Pt_Si(+1)", "centre": "attractive", "energy_released_eV": {"HSE06": 1.54, "DD-r²SCAN": 1.77, "HISS": 1.9, "r²SCAN": 1.28}, "barrier_rests_on_an_extended_curve_in": "HSE06, DD-r²SCAN, HISS and r²SCAN", "Marcus's_barrier_eV": {"HSE06": 1.34, "DD-r²SCAN": 1.96, "HISS": 2.02, "r²SCAN": 1.05}, "emitted_light_eV": {"HSE06": 1.24, "DD-r²SCAN": 1.49, "HISS": 1.58, "r²SCAN": 1.03}, "absorbed_light_that_frees_the_carrier_eV": {"HSE06": 1.82, "DD-r²SCAN": 2.06, "HISS": 2.2, "r²SCAN": 1.53}, "doubts_on_the_cross_section": "In HSE06 the capture releases over three times its relaxation energy, where one vibration gives far too little, and other routes usually take over. An attractive centre often captures much faster through its hydrogen-like states.", "direct_multiphonon_cross_section_at_300_K_cm²": {"HSE06": 3.2e-20, "DD-r²SCAN": 1.1e-22, "HISS": 3.7e-23, "r²SCAN": 7.1e-19}, "its_range_among_the_hybrids_in_decades": 2.9, "in_HSE06": {"coupling_eV_per_u½Å": 0.038, "coupling_taken_at": "Pt_Si(+1)", "Sommerfeld_factor_at_300_K": 18.0, "coefficient_at_300_K_cm³_per_s": 6.7e-13, "cross_section_cm²": {"150 K": 2.9e-20, "450 K": 7.2e-20}, "its_activation_energy_near_300_K_eV": 0.03}}, "hole_capture": {"reaction": "Pt_Si(+1) + h⁺ → Pt_Si(+2)", "centre": "repulsive", "energy_released_eV": {"HSE06": 0.69, "DD-r²SCAN": 0.83, "HISS": 0.86, "r²SCAN": 0.44}, "barrier_on_the_curves_eV": {"r²SCAN": 0.04}, "Marcus's_barrier_eV": {"HSE06": 0.14, "DD-r²SCAN": 0.26, "HISS": 0.24, "r²SCAN": 0.03}, "emitted_light_eV": {"HSE06": 0.4, "DD-r²SCAN": 0.54, "HISS": 0.55, "r²SCAN": 0.19}, "its_width_at_0_K_eV": {"DD-r²SCAN": 0.34, "HISS": 0.34}, "absorbed_light_that_frees_the_carrier_eV": {"HSE06": 0.99, "DD-r²SCAN": 1.11, "HISS": 1.17, "r²SCAN": 0.7}, "direct_multiphonon_cross_section_at_300_K_cm²": {"HSE06": 6.1e-19, "DD-r²SCAN": 1.5e-19, "HISS": 1.6e-19, "r²SCAN": 2.1e-18}, "its_range_among_the_hybrids_in_decades": 0.6, "in_HSE06": {"coupling_eV_per_u½Å": 0.041, "coupling_taken_at": "Pt_Si(+1)", "Sommerfeld_factor_at_300_K": 0.0067, "coefficient_at_300_K_cm³_per_s": 5.4e-12, "cross_section_cm²": {"150 K": 1.1e-19, "450 K": 1.7e-18}, "its_activation_energy_near_300_K_eV": 0.06}}, "agreement_between_methods": {"the_level_lies": {"in the gap's lower half": "HSE06, DD-r²SCAN, HISS and r²SCAN"}, "the_lower_barrier_on_the_curves_is": {"the hole's": "HSE06, DD-r²SCAN, HISS and r²SCAN"}, "the_electron's_capture_is": {"inverted": "HSE06, DD-r²SCAN, HISS and r²SCAN"}, "the_hole's_capture_is": {"inverted": "HSE06, DD-r²SCAN, HISS and r²SCAN"}, "range_of_λ_among_the_hybrids_as_percent_of_its_mean": 9}, "atoms_in_HSE06": {"orbital_that_takes_the_carrier": "By Löwdin's projections at x = 0.5 and one k-point, which can make like atoms differ, it has 25% on Pt1 (mostly d), 12% on C4 (mostly p), 12% on C2 (mostly p), 11% on C1 (mostly p) and 11% on C3 (mostly p), and 4% on the half of the atoms that is furthest from the defect.", "bonds_and_near_distances_that_change_most_Å_from_+2_to_+1": ["C2–Si1 1.919 → 1.880", "C3–Si5 1.919 → 1.880", "C1–Si2 1.920 → 1.880", "Si4–C3 1.920 → 1.880", "Si3–C1 1.920 → 1.881", "Si6–C4 1.920 → 1.881"], "columns": "atom | place at x = 0, in Å from the defect's middle | move to x = 1, in Å | moments at x = 0 and 1, in μB | Bader charges likewise", "nearest_atoms": ["Pt1 | 0.00 0.00 0.00 | 0.00 0.00 0.00 | 0.00 0.31 | 0.45 0.39", "C1 | 1.15 1.15 1.15 | -0.01 0.06 -0.01 | 0.00 0.08 | -2.00 -2.12", "C2 | -1.15 1.15 -1.15 | 0.01 0.06 0.01 | 0.00 0.08 | -2.00 -2.12", "C3 | -1.15 -1.15 1.15 | 0.01 -0.06 -0.01 | 0.00 0.08 | -2.00 -2.13", "C4 | 1.15 -1.15 -1.15 | -0.01 -0.06 0.01 | 0.00 0.08 | -2.00 -2.12", "Si1 | 0.03 2.22 -2.22 | -0.01 0.01 0.01 | 0.00 0.02 | 2.84 2.86", "Si2 | 2.22 2.22 -0.03 | -0.01 0.01 0.01 | 0.00 0.02 | 2.85 2.86", "Si3 | -0.03 2.22 2.22 | 0.01 0.01 -0.01 | 0.00 0.02 | 2.85 2.86", "Si4 | -2.22 -2.22 -0.03 | 0.01 -0.01 0.01 | 0.00 0.02 | 2.85 2.86", "Si5 | 0.03 -2.22 2.22 | -0.01 -0.01 -0.01 | 0.00 0.02 | 2.85 2.86", "Si6 | 2.22 -2.22 0.04 | -0.01 -0.01 -0.01 | 0.00 0.02 | 2.85 2.86"]}, "curves_in_HSE06": {"columns": "x | Q in u½Å | the cell's energy in eV above its own minimum, of Pt_Si(+2) | of Pt_Si(+1). Brackets mark a point that the curve leaves out, as one charge's electrons are changing their state there or before it, and a dash one that wasn't obtained.", "points": ["-3.64 | -2.73 | 2.594 | –", "-2.66 | -2.00 | 1.396 | –", "-1.73 | -1.30 | 0.597 | –", "-0.83 | -0.62 | 0.139 | (0.509)", "0.00 | 0.00 | 0.000 | (0.218)", "0.25 | 0.19 | 0.013 | 0.127", "0.50 | 0.38 | 0.051 | 0.057", "0.75 | 0.56 | 0.114 | 0.014", "1.00 | 0.75 | 0.203 | 0.000", "1.78 | 1.34 | 0.648 | 0.142", "2.61 | 1.96 | 1.388 | 0.604", "3.44 | 2.58 | 2.412 | 1.403", "4.31 | 3.24 | (3.763) | 2.603"]}, "host_crystal": {"primitive_cell_Å": ["2.1783 -2.1783 0.0000", "-2.1783 0.0000 -2.1783", "2.1783 2.1783 0.0000"], "supercell_matrix": [[-3, 0, 3], [-3, 0, -3], [-3, -6, -3]], "nearest_image_Å": 13.1, "means_over_directions_in_r²SCAN": {"optical_permittivity": 6.55, "static_permittivity": 9.86, "mean_longitudinal_optical_phonon_meV": 121}, "masses_of_one_band_and_valley_in_HSE06": {"electron": {"density_of_states": 0.32, "harmonic_mean": 0.28}, "hole": {"density_of_states": 1.7, "harmonic_mean": 0.46}}}, "notes_on_the_results": {"notes_with_values_in_HSE06_unless_they_name_another_method": ["The search for starts, in HSE06 or r²SCAN, met a state well under its own lowest Pt_Si(+2), at this charge or another, in which the host had rearranged further or another defect had formed. That state wasn't taken as a start.", "In HSE06, DD-r²SCAN, HISS and r²SCAN the carrier changes its orbital on the defect between the minima. The curves keep to one orbital, so barriers beyond that change are less sure."]}, "run_times": ["HSE06 relaxation and search for lower electronic states in our DFT code, 3 runs (216 atoms): 30 to 71 s each on one H100.", "HSE06 in our DFT code: both charges' relaxations, the points of both curves, and the searches for lower electronic states (216 atoms): 398 s on one H100.", "HSE06 relaxation of the perfect supercell, and band edges in the primitive cell, in our DFT code (216 atoms): 14 s on one H200.", "HSE06 electron–phonon couplings with the band edges in our DFT code (216 atoms): 110 s on one H100.", "DD-r²SCAN in our DFT code: both charges' relaxations, the points of both curves, and the searches for lower electronic states (216 atoms): 706 s on one H100.", "DD-r²SCAN relaxation of the perfect supercell, and band edges in the primitive cell, in our DFT code (216 atoms): 22 s on one H100.", "HISS in our DFT code: both charges' relaxations, the points of both curves, and the searches for lower electronic states (216 atoms): 458 s on one H100.", "HISS relaxation of the perfect supercell, and band edges in the primitive cell, in our DFT code (216 atoms): 27 s on one H200.", "r²SCAN in our DFT code: both charges' relaxations, the points of both curves, and the searches for lower electronic states (216 atoms): 2,766 s on 32 vCPUs (AMD EPYC 9755).", "r²SCAN relaxation of the perfect supercell, and band edges in the primitive cell, in our DFT code (216 atoms): 56 s on 32 vCPUs (AMD EPYC 9755)."]}